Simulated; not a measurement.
{"formula": "KPbDyBr6", "space_group": "P-31c", "property": "band gap", "method": {"name": "HSE06, without phonons or spin–orbit coupling, but for the values that name the coupling", "program": "Our DFT code (and our DFT code for the ground state's spin–orbit coupling)", "known_error": "In our tests on ten halides of Tl or Pb, HSE06 without spin–orbit coupling missed the measured gap by 0.3 eV on average, either way."}, "notes": ["HSE06's band edges were sought on its k-mesh, at points where the ground state's bands lie at or near their edges, and where its own levels pointed to a narrower gap. So a place that symmetry doesn't fix is usually taken from those bands, and is only rough.", "Real 4f levels can lie within the gap, and absorb light below it.", "In our tests on five halides of Tl or Pb, HSE06's gap with the coupling was 0.4 to 1.0 eV narrower than the measured one.", "Coordinates of k are in the reciprocal axes of the conventional cell.", "The remaining notes are on the crystal's structure and ground state.", "Dy is calculated as trivalent, with its 4f electrons held in the core, so their moment and levels are left out. Its PAW file is pslibrary's, regenerated with an added f projector that was set by agreement with VASP."], "values": {"band_gap_eV": 5.0, "gap_type": "indirect", "valence_top_at": "near k = (0.37, −0.19, 0.03)", "conduction_bottom_at": "Γ", "least_direct_gap_eV": 5.12, "least_direct_gap_at": "near k = (0.25, −0.12, 0.05)", "band_gap_with_spin_orbit_eV": 4.16, "least_direct_gap_with_spin_orbit_eV": 4.21}, "structure": {"cell": {"a": 7.532, "c": 13.383}, "sites": [["K", "2b", 0, 0, 0], ["Pb", "2c", "1/3", "2/3", 0.25], ["Dy", "2d", "2/3", "1/3", 0.25], ["Br", "12i", 0.0229, 0.3749, 0.6285]], "relaxed_in": "r²SCAN+rVV10", "starting_structure": "a calculated one from the Alexandria database"}, "ground_state": {"method": "r²SCAN+rVV10", "program": "Our DFT code, and our DFT code for spin–orbit coupling", "energy_above_hull_meV_per_atom": 27, "band_gap_eV": 4.49, "band_gap_with_spin_orbit_eV": 3.65, "magnetic_order_without_4f_moments": "none"}, "notes_on_the_results": {"notes": ["The gap with spin–orbit coupling is HSE06's, less the 0.84 eV that the coupling takes from the gap in r²SCAN+rVV10 on this structure. That is only an estimate. The least direct gap with it is estimated in the same way. HSE06 itself wasn't run with the coupling, which the build that ran it can't add with 4f electrons in the core.", "The remaining notes are on the crystal's structure and ground state.", "The earlier builds can't add it with PAW files that hold 4f electrons in the core. The two runs' gaps are 3.65 eV with the coupling and 4.49 eV without it, and the gap that is given adds that change to the ground state's own."]}, "run_times": {"this_property": ["Our DFT code, HSE06 single point with band energies (18 atoms, 12 k-points, bands at 5 k-points): 3.7 min on 16 vCPUs (Intel Xeon)."]}}